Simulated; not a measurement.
{"material": "Two layers of GaSe-type AlSe, parallel", "series": ["Two layers of GaSe-type AlSe, parallel: the biaxial strain changes", "Two layers of GaSe-type AlSe, parallel: the vertical pressure changes", "One layer on GaSe-type AlSe, parallel, on a common lattice: the upper layer changes", "GaSe-type AlSe on one layer, parallel, on a common lattice: the lower layer changes", "Bilayers of one compound, of GaSe's type, in which one layer is the mirror image of the other: the compound changes"], "method": "Plane-wave PAW DFT in VASP, with static nuclei and a dipole correction, for a free-standing stack. It's relaxed in r²SCAN+rVV10 at 380 eV and 12×12 k-points, and again in each of rev-vdW-DF2, optB86b-vdW and LDA, on that method's own lattice. The lattice is the lone layer's. HSE06-D3(BJ) gives single points on the r²SCAN+rVV10 structures, at 350 eV and 9×9 k-points. Levels are generalised Kohn–Sham ones, on the mesh and the lines of symmetry, or for HSE06 on its mesh and at the main method's edges and valleys. Spin–orbit coupling is left out unless it's named, and starts with spin were tried in r²SCAN+rVV10. Each layer's type of structure is assumed, and it may never have been made in that form. The whole upper layer is shifted along the cell's long diagonal, and at each shift only its mean place in the plane is held. Each stacking keeps its symmetry, which in the hollows is threefold. Barriers and stresses are read from a Fourier series through those energies and slopes. Real bilayers switch by moving their walls, so the barrier gives no coercive field. The FFT grids are set by hand, so that compared runs share them, and VASP warns wherever one is under its accurate size.", "definitions": "In the eclipsed stacking the facing anions lie over each other, and the hollow ones are a third and two thirds of the cell's long diagonal from it. A stacking's letters are its planes' sites from the bottom, with capitals for the anions and a space between layers. Two layers are parallel if the sites run the same way from the first plane of each to its second. The binding energy is against the layers alone on the same lattice, per area of one interface, and a spacing is between the facing planes of atoms. The potential's step is the electrostatic potential in the vacuum above less that below, and so is positive where the dipole points up. An electron's vacuum level is that much higher below than above. The polarisation is the dipole per area, which is ε₀ times the step. The moved electrons are those that cross the middle of a gap as the layers are put together.", "known_errors": ["Against measurements, r²SCAN+rVV10's mean absolute error, as a share of their mean, is 16% for the steps of BN's and four dichalcogenides' parallel stacks of 2 to 6 layers (chiefly Wang et al., arXiv:2108.07659, and Cao et al., arXiv:2407.20303; 14 values, mostly too low; 18% in changes between like cases, with 13 of 16 the right way; mark met); 2.8% for a BN bilayer's steps up to 1.7 GPa (arXiv:2609.30491; 5 values, mostly too high; 13% in changes between like cases, with 10 of 10 the right way; mark met); 6% for the splittings at K between the layers of WSe₂ (2 values; 36% in changes between like cases, with 1 of 1 the right way; mark met); 7% for bilayers' shear modes (10 values, mostly too low; 29% in changes between like cases, with 4 of 4 the right way; mark met); 6% for their breathing modes (7 values, mostly too low; 48% in changes between like cases, with 5 of 5 the right way; mark met); 51% for a shear wall's width in WS₂ (Weston et al., arXiv:1911.12664, who don't define it; 1 value, too high; mark missed); 0.3% for hexagonal layers' lattice constants, against their bulk crystals' (11 values, mostly too high; 2.2% in changes between like cases, with 53 of 53 the right way; mark met); 1.6% for the distances between layers' middles, against their bulk crystals' (13 values, mostly too high; 3.4% in changes between like cases, with 67 of 67 the right way; mark met). The marks are our own, and were set beforehand.", "Barriers and binding energies weren't checked against measurements. In an early sample of these bilayers, the bridge's energy differs from the RPA's by 6% (40 cases, and 30% at worst) in r²SCAN+rVV10, and by 77% (40 cases, mostly above, and 124% at worst) in HSE06-D3(BJ). Neither the RPA nor HSE06-D3(BJ) has its own spacings, on which that energy depends steeply.", "The LDA has no long-range dispersion. Its binding energies in an early sample of bilayers differ from r²SCAN+rVV10's by 34% (144 cases, mostly below, and 50% at worst).", "In an early sample, Quantum ESPRESSO differs from VASP by 7% (47 cases, mostly below, and at worst −9.9 against +1.9 mV) in the step, and 11% (56 cases, mostly below, and 18% at worst) in the bridge's energy. Each such percentage is the sum of the differences' sizes over the sum of the values'. A later case can differ by more than the sample's worst.", "A Janus layer's own step differs between the codes through Quantum ESPRESSO's potentials, which were made for PBE. In one MoSSe layer its step is 11% under VASP's with PseudoDojo's and 5% over with SG15's, while harder potentials move VASP's by under 2%.", "Band edges and gaps weren't checked against measurements. These methods' gaps, HSE06's included, are usually under a free layer's quasiparticle gap."], "layers_from_the_bottom": [{"layer": "GaSe-type AlSe", "structure": "of GaSe's type", "r²SCAN+rVV10": {"own_lattice_constant_A": 3.741, "strain_percent": 0.0, "size_of_its_own_step_V": 0.0}}], "symmetry": "The two hollow stackings are each other's mirror images, with the same energy and opposite dipoles. So only the first is listed, and the bridge and the eclipsed stacking have no vertical dipole.", "lattice_constant_A": {"r²SCAN+rVV10": 3.741, "rev-vdW-DF2": 3.755, "optB86b-vdW": 3.75, "LDA": 3.696}, "binding_energy_in_the_lower_hollow_meV_per_A2": {"r²SCAN+rVV10": 14.1, "LDA": 8.23}, "stackings": {"first hollow": {"sites": "AbbA BccB", "spacing_A": {"r²SCAN+rVV10": 3.376, "rev-vdW-DF2": 3.271, "optB86b-vdW": 3.278, "LDA": 3.174}, "potential's_step_mV": {"r²SCAN+rVV10": 2.0, "rev-vdW-DF2": -1.6, "optB86b-vdW": -1.1, "LDA": -1.4, "HSE06-D3(BJ)": 1.6}, "upward_force_left_on_the_upper_layer_eV_per_A_per_cell": {"HSE06-D3(BJ)": -0.078}, "electrons_moved_up_1e12_per_cm2": {"r²SCAN+rVV10": [0.15]}, "rise_of_the_mean_potential_at_the_atoms_between_the_layers_mV": {"r²SCAN+rVV10": 0.8, "rev-vdW-DF2": -2.9, "rev-vdW-DF2 with spin–orbit coupling": -2.9, "optB86b-vdW": -2.1, "LDA": -3.3, "HSE06": 0.9}, "shear_mode_of_rigid_layers_per_cm": {"r²SCAN+rVV10": 14.2, "optB86b-vdW": 14.9, "LDA": 15.1}, "breathing_mode_of_rigid_layers_per_cm": {"r²SCAN+rVV10": 28.5, "rev-vdW-DF2": 29.9, "optB86b-vdW": 29.8, "LDA": 28.9}, "gap_eV": {"r²SCAN+rVV10": 1.939, "rev-vdW-DF2": 1.657, "rev-vdW-DF2 with spin–orbit coupling": 1.643, "optB86b-vdW": 1.678, "LDA": 1.539, "HSE06": 2.327}, "valence_and_conduction_edges_against_the_vacuum_above_eV": {"r²SCAN+rVV10": [-5.814, -3.876], "rev-vdW-DF2": [-5.781, -4.123], "rev-vdW-DF2 with spin–orbit coupling": [-5.766, -4.123], "optB86b-vdW": [-5.755, -4.077], "LDA": [-5.761, -4.222], "HSE06": [-6.095, -3.768]}, "their_places": {"r²SCAN+rVV10": ["0.21 of the way from Γ to K, with 50% and 50% on the layers from the bottom", "M, with 44% and 56% on the layers from the bottom"], "rev-vdW-DF2 with spin–orbit coupling": ["0.21 of the way from Γ to K, with 50% and 50% on the layers from the bottom", "M, with 46% and 54% on the layers from the bottom"], "HSE06": ["0.21 of the way from Γ to K, with 50% and 50% on the layers from the bottom", "M, with 45% and 55% on the layers from the bottom"]}}, "bridge": {"sites": "midway between the hollows", "energy_over_the_first_hollow_meV_per_cell": {"r²SCAN+rVV10": 12.2, "LDA": 12.21, "HSE06-D3(BJ)": 19.08}, "spacing_A": {"r²SCAN+rVV10": 3.492, "LDA": 3.298}, "upward_force_left_on_the_upper_layer_eV_per_A_per_cell": {"HSE06-D3(BJ)": -0.078}}, "eclipsed": {"sites": "AbbA AbbA", "energy_over_the_first_hollow_meV_per_cell": {"r²SCAN+rVV10": 59.73, "LDA": 50.08, "HSE06-D3(BJ)": 91.49}, "spacing_A": {"r²SCAN+rVV10": 3.982, "rev-vdW-DF2": 3.865, "optB86b-vdW": 3.86, "LDA": 3.836}, "upward_force_left_on_the_upper_layer_eV_per_A_per_cell": {"HSE06-D3(BJ)": -0.069}}}, "sliding_between_the_hollows": {"change_in_the_step_from_the_first_to_the_second_mV": {"r²SCAN+rVV10": -3.9, "rev-vdW-DF2": 3.3, "optB86b-vdW": 2.2, "LDA": 2.8, "HSE06-D3(BJ)": -3.2}, "half_the_change_in_polarisation_pC_per_m": {"r²SCAN+rVV10": 0.017, "rev-vdW-DF2": 0.015, "optB86b-vdW": 0.01, "LDA": 0.012, "HSE06-D3(BJ)": 0.014}, "methods_agree_on_that_change's_sign": "no", "barrier_from_the_lower_hollow_meV_per_cell": {"r²SCAN+rVV10": 12.2, "LDA": 12.21}, "barrier_from_the_lower_hollow_meV_per_A2": {"r²SCAN+rVV10": 1.007, "LDA": 1.033}, "largest_shear_stress_out_of_the_lower_hollow_MPa": {"r²SCAN+rVV10": 237.0, "LDA": 248.0}}, "lone_wall_between_opposite_domains": {"model": "These are worked out from each method's sliding curve and the layer's stiffness, by the continuum Frenkel–Kontorova model of two flat sheets that share the strain, and not from a cell with a wall in it. A shear wall runs along the slip, and a tensile one across it. The width is the slip over its steepest gradient.", "layer's_C11_and_C12_N_per_m": {"r²SCAN+rVV10": [82.7, 20.6], "rev-vdW-DF2": [74.5, 17.8], "optB86b-vdW": [75.1, 18.1], "LDA": [77.4, 19.1]}, "shear_wall's_energy_eV_per_nm": {"r²SCAN+rVV10": 0.638, "optB86b-vdW": 0.634, "LDA": 0.621}, "shear_wall's_width_nm": {"r²SCAN+rVV10": 4.74, "optB86b-vdW": 4.38, "LDA": 4.48}, "tensile_wall's_energy_eV_per_nm": {"r²SCAN+rVV10": 1.042, "optB86b-vdW": 1.028, "LDA": 1.012}, "tensile_wall's_width_nm": {"r²SCAN+rVV10": 7.73, "optB86b-vdW": 7.11, "LDA": 7.3}}, "r²SCAN+rVV10_along_the_long_diagonal": {"shift_from_the_eclipsed_stacking_A": [0.0, 1.08, 2.16, 2.7, 3.24], "energy_meV_per_cell": [59.73, 36.75, 0.0, 6.97, 12.2], "spacing_A": [3.982, 3.701, 3.376, 3.42, 3.492], "potential's_step_mV": [0.0, 0.8, 2.0, 1.6, 0.0]}, "r²SCAN+rVV10_structure_in_the_first_hollow": {"cell_A": [[3.24, -1.8706, 0.0], [3.24, 1.8706, 0.0], [0.0, 0.0, 27.0]], "fractional_positions": {"Se": "0.0000 0.0000 0.2571; 0.0000 0.0000 0.4375; 0.3333 0.3333 0.5625; 0.3333 0.3333 0.7429", "Al": "0.3333 0.3333 0.2996; 0.3333 0.3333 0.3950; 0.6667 0.6667 0.6050; 0.6667 0.6667 0.7004"}}, "run_times": ["r²SCAN+rVV10 relaxation in VASP, 7 runs (4 to 8 atoms): 96 to 488 s each on 8 vCPUs (AMD EPYC, Intel Xeon).", "r²SCAN+rVV10 relaxation in VASP, 4 runs (8 atoms): 239 to 486 s each on 16 vCPUs (AMD EPYC).", "r²SCAN+rVV10 single point and bands in VASP (8 atoms): 96 s on 16 vCPUs (AMD EPYC).", "r²SCAN+rVV10 single points in VASP (8 atoms): 372 s on 8 vCPUs (AMD EPYC).", "rev-vdW-DF2 relaxation in VASP, 9 runs (4 to 8 atoms): 41 to 326 s each on 8 vCPUs (AMD EPYC).", "rev-vdW-DF2 single point and bands in VASP (8 atoms): 66 s on 16 vCPUs (AMD EPYC).", "rev-vdW-DF2 single point and bands with spin–orbit coupling in VASP (8 atoms): 214 s on 32 vCPUs (AMD EPYC).", "rev-vdW-DF2 single points in VASP (8 atoms): 199 s on 8 vCPUs (AMD EPYC).", "optB86b-vdW relaxation in VASP, 9 runs (4 to 8 atoms): 33 to 230 s each on 8 vCPUs (AMD EPYC, Intel Xeon).", "optB86b-vdW single point and bands in VASP (8 atoms): 60 s on 16 vCPUs (AMD EPYC).", "optB86b-vdW single points in VASP (8 atoms): 324 s on 8 vCPUs (AMD EPYC).", "LDA relaxation in VASP, 9 runs (4 to 8 atoms): 16 to 196 s each on 8 vCPUs (AMD EPYC, Intel Xeon).", "LDA single point and bands in VASP (8 atoms): 29 s on 16 vCPUs (AMD EPYC).", "LDA single points in VASP (8 atoms): 270 s on 8 vCPUs (AMD EPYC).", "HSE06-D3(BJ) single point in VASP, 3 runs (8 atoms): 386 to 1,521 s each on 32 vCPUs (AMD EPYC).", "r²SCAN+rVV10 single points with spin in VASP (8 atoms): 306 s on 8 vCPUs (AMD EPYC).", "r²SCAN+rVV10 single points of the layers, together and alone, in VASP (8 atoms): 188 s on 8 vCPUs (AMD EPYC)."]}